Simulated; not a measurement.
{"formula": "PbMnPa2O8", "space_group": "Cmmm", "property": "altermagnetism and spin splitting", "method": {"name": "r²SCAN", "program": "dft", "known_error": "Its classing of a given order agreed with a second analysis for all 137 antiferromagnets in our tests, so it is as sure as the calculated order and structure."}, "notes": ["In the calculated order, spins are opposed in all of the Mn–Mn pairs at 5.04 Å and in none at 6.93 Å. The real crystal's pattern can be another.", "The values leave out spin–orbit coupling.", "The remaining notes are on the crystal's structure and ground state.", "Few compounds of Pa have been made, so a missing competing phase is likelier than usual.", "r²SCAN can choose the wrong magnetic order, or give one to a crystal that really has none."], "caution": "The crystal's structure or ground state is in some doubt; see the notes after the results.", "structure": {"cell": {"a": 6.931, "b": 7.311, "c": 6.936}, "sites": [["Pb", "2a", 0, 0, 0], ["Mn", "2d", 0, 0, 0.5], ["Pa", "4l", 0, 0.5, 0.2582], ["O", "4i", 0, 0.3219, 0], ["O", "4j", 0, 0.3186, 0.5], ["O", "8o", 0.187, 0, 0.2913]], "relaxed_in": "r²SCAN", "starting_structure": "a calculated one from the Alexandria database"}, "values": {"is_altermagnet": false, "largest_spin_moment_within_a_sphere_μB": 3.25}, "ground_state": {"method": "r²SCAN", "program": "dft", "energy_above_hull_meV_per_atom": 208, "magnetic_order": "antiferromagnetic"}, "notes_on_the_results": {"notes": ["It isn't an altermagnet, since a translation takes one spin's atoms to the other's, which makes the two spins' bands the same at every k-point. None of the orders that were searched is one.", "The remaining notes are on the crystal's structure and ground state.", "Without a U, the gap in r²SCAN of a compound with moments on an open d shell can be several times too narrow."]}}